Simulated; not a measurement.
{"formula": "Eu3Mn2CmO8", "space_group": "Amm2", "property": "magnetic ground state among collinear orders", "method": {"name": "r²SCAN+U (U = 1.7 eV on Mn)", "program": "dft", "known_error": "On oxides and halides with a U in our tests, it told rightly whether a magnet has a net moment or is an antiferromagnet in 158 of 184, missed measured ordered moments by 0.3 μB on average, and gave an order to 10 of 11 that really have none."}, "notes": ["The moments are spins alone, and a site's is that within a sphere whose radius is about 0.4 of its atom's shortest bond.", "A label such as Eu1 counts that element's sites, in the structure's order.", "The values with spin–orbit coupling rest on a further run, with no atom moved and the spins started along c. All the others leave it out.", "The polarisation is averaged over about 0.1 eV.", "Moments that are too large can reverse the polarisation's sign, as they do in iron.", "Nearly all the compounds of Cm from which the hull is built are copies of like elements' compounds, so a missing competing phase is likelier than usual.", "r²SCAN can make the volume of a compound of divalent Eu 5% too small. It also binds trivalent Eu too weakly, by about 0.6 eV for each Eu atom beyond its usual error, in our test against measurement."], "caution": "Some of these results are doubtful; see the notes after them.", "values": {"magnetic_order": "ferrimagnetic", "kind_of_order_is_decided_in_this_method": false, "net_moment_μB_per_formula_unit": 18.41, "magnetisation_T": 1.18, "site_moments_μB": {"Eu1": 6.37, "Eu2": 6.35, "Eu3": 6.36, "Mn1": -3.36, "Mn2": -3.38, "Cm": 6.32, "O1": -0.13, "O2": -0.09, "O3": -0.1, "O4": -0.08, "O5": -0.04}, "spin_polarisation_at_fermi_level_percent": 94, "with_spin_orbit": {"sizes_of_spin_moments_μB": {"Eu": 6.33, "Mn": 3.36, "Cm": 6.14}, "net_spin_moment_μB_per_formula_unit": 18.2}, "without_it_on_the_same_k_points": {"sizes_of_spin_moments_μB": {"Eu": 6.36, "Mn": 3.36, "Cm": 6.32}, "net_spin_moment_μB_per_formula_unit": 18.44}, "list_of_orders": [{"order": "spins opposed in all of the Cm–Mn2 pairs at 3.23 Å, none at 4.55 Å and none of the Eu1–Eu2 pairs at 3.66 Å", "energy_meV_per_magnetic_atom": -9.8}, {"order": "the ground state's order (spins opposed in all of the Cm–Mn2 pairs at 3.23 Å, all at 4.55 Å and none of the Eu1–Eu2 pairs at 3.66 Å)", "energy_meV_per_magnetic_atom": -5.0}, {"order": "spins opposed in all of the Cm–Mn2 pairs at 3.23 Å, none at 4.55 Å and all of the Eu1–Eu2 pairs at 3.66 Å", "energy_meV_per_magnetic_atom": -4.3}, {"order": "Eu opposed to Mn and Cm", "energy_meV_per_magnetic_atom": -1.5}, {"order": "parallel spins", "energy_meV_per_magnetic_atom": 0}]}, "structure": {"cell": {"a": 5.347, "b": 5.347, "c": 12.707}, "sites": [["Eu", "2a", 0, 0, 0], ["Eu", "2a", 0, 0, 0.2878], ["Eu", "2b", 0.5, 0, 0.4994], ["Mn", "2a", 0, 0, 0.6424], ["Mn", "2b", 0.5, 0, 0.143], ["Cm", "2b", 0.5, 0, 0.7847], ["O", "2a", 0, 0, 0.4703], ["O", "2a", 0, 0, 0.8177], ["O", "2b", 0.5, 0, 0.3175], ["O", "2b", 0.5, 0, 0.9633], ["O", "8f", 0.2522, 0.2482, 0.6458]], "relaxed_in": "r²SCAN+U (U = 1.7 eV on Mn)", "starting_structure": "a guess, made by putting other elements into another crystal's structure, with its cell estimated from like compounds, by learned potentials and a fit to DFT's volumes"}, "ground_state": {"method": "r²SCAN+U", "program": "dft", "energy_above_hull_meV_per_atom": 17}, "notes_on_the_results": {"notes": ["By their coarse meshes of k-points, the list's energies can be several meV off.", "Two compounds that might be among its lowest competing phases, EuMn₂CmO₆ (structure by analogy, space group Pmc2_1, with 20 atoms in its primitive cell) and Eu₅Cm₁₁O₂₄ (structure by analogy, space group P1, with 40 atoms in its primitive cell), went uncalculated, so the energy above the hull may be too low.", "Its Eu has a moment of about 6 μB, which marks it as trivalent, or nearly so. The real trivalent ion has no moment in its ground state, since its orbital moment, which is left out here, cancels its spin. r²SCAN+U also puts its one empty majority-spin 4f level at or just above the Fermi level, which closes any real gap or makes it far too narrow.", "The magnetic order is undecided, since the lowest states are too close to rank with confidence. One of them has opposed spins and no net moment, and the values are for another. Mn and Cm spins are opposed in all of the Cm–Mn2 pairs at 3.22 Å and in all of the Cm–Mn1 pairs at 3.23 Å. The pairs of Mn and Cm spins that O bridges at over 140° are Mn–O–Mn at 3.78 Å (177°), all parallel; Cm–O–Mn at 4.55 Å (180°), all opposed; and Cm–O–Cm at 5.35 Å (162°), all parallel.", "This is the lowest state found from 47 collinear starts. The list's distances and energies, per Eu or Mn or Cm atom, are from rougher runs with fewer k-points, on the structure relaxed from parallel spins. The order that is lowest in the list has no final run to set against this one, so the pattern of the opposed spins is in doubt. The list leaves out further states, from −4.2 up.", "The electrons with a U may settle in several states, and this is the lowest that a search found in this cell. A second search, in the final magnetic order, lowered the energy by 3 meV per atom, so the magnetic orders were ranked with other orbitals, and the ranking is in doubt.", "It isn't a half-metal: the majority spin has a gap of 0.17 eV, but the Fermi level lies 0.09 eV above it. r²SCAN puts europium's filled 4f states too high, which often closes a gap, and then makes its magnetic order and spin polarisation unreliable. In that functional the crystal's electrons nearly fill whole bands, so the real one may well be a semiconductor.", "Spin–orbit coupling takes the ground state's density of states at the Fermi level from 0.89 to 1.30 per eV per atom. So large a change may come from a sharp peak, and is then unreliable."]}}